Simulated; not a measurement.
{"material": "Immm Ti₃B₄(001) on Pm-3n Mo₃Ga(100)", "family": "joints between two conductors", "design": {"substrate": "Mo3Ga", "film": "Ti3B4", "fit": 1}, "method": "One abrupt interface between two stoichiometric slabs in vacuum, at 0 K, with the film strained to the substrate. Indices are on the axes of each space group's standard setting. Each crystal was relaxed beforehand in r²SCAN+rVV10 in VASP. The learned potential PET-MAD ranked its faces and endings, and with D3 chose the arrangement, and but for magnetic metals and some other magnets set the film's thinning and inner displacements and each slab's far face, which DFT holds as they are. r²SCAN+rVV10 in our DFT code (PAW, 480 eV, dipole correction) relaxed up to 6 Å on each side of the interface, and the same atoms of each slab alone, for up to three pairs of endings. The values are those of the pair with the highest work of separation less the cost of its two cuts, which is the potential's less what the bare slabs gain in DFT.", "check_against_measurements": {"summary": "The works were compared with published values for 30 pairs. The 6 pairs of solid elements, whose values rest on estimated surface energies, were 0.27 J/m² off (root mean square), but the 24 of a metal on a carbide, nitride or boride, mostly measured as liquid drops and then raised by 28% (the median by which the solid metals' calculated surface energies exceed their liquids' measured surface tensions), were 1.3 J/m² too high on average, and their differences hardly beat predicting none (1.15 against 1.26 J/m²). The work functions of 41 faces, nearly all of elements, were 0.31 eV off, and 0.11 eV too low on average. Works between other compounds, and the distance, are unchecked. About a fifth of the library was added after this comparison: most of its magnets, ordered alloys and semimetals, every crystal of over 24 atoms, and those with Pr, Nd or a noble gas.", "properties": {"work of separation": {"bar": "missed, with an error in a change of 1.18 J/m², against a bar of 0.45 and 1.44 for predicting no change", "least_change_taken_as_resolved": "1.45 J/m²"}, "contact potential": {"bar": "missed, with an error in a change of 0.41 eV, against a bar of 0.30 and 0.82 for predicting no change", "least_change_taken_as_resolved": "0.45 eV"}}}, "warnings": ["Nothing tests how far the two crystals would react in time, or whether this interface could be grown. Other faces, endings or oxygen contents can give very different values."], "substrate": {"formula": "Mo3Ga", "space_group": "Pm-3n", "lattice_lengths_A": [4.935, 4.935, 4.935], "face": "(100)", "cells_in_the_ending": 1, "outer_planes_before_relaxing": "Mo, Mo₂Ga at 1.2 Å, Mo at 2.5 Å", "on_the_relaxed_bare_face": "each element's outermost atom lies at a depth of 0.0 Å for Mo and 1.0 Å for Ga", "bare_work_function_eV": 3.95}, "film": {"formula": "Ti3B4", "space_group": "Immm", "lattice_lengths_A": [3.033, 3.254, 13.715], "face": "(001)", "cells_in_the_ending": 1, "outer_planes_before_relaxing": "Ti, B at 0.7 Å, B at 1.7 Å, Ti at 2.5 Å", "on_the_relaxed_bare_face": "each element's outermost atom lies at a depth of 0.0 Å for Ti and 0.7 Å for B", "note": "The lattice lengths are the unstrained crystal's, and the bare levels the strained film's.", "bare_work_function_eV": 3.95}, "fit": "5 cells of Ti₃B₄(001) on 2 of Mo₃Ga(100), with [120] along [011], in 48.7 Å² and 110 atoms; the film is strained by +2.9% and −4.1% in the plane and +1.1% along its normal", "values": {"work_of_separation_J_per_m2": 4.03, "shortest_distance_across_A": 2.35, "contact_potential_eV": 0.0}, "standard_errors": {}, "definitions": {"work_of_separation_J_per_m2": "The energy to part the interface into two relaxed slabs, with the film still strained.", "shortest_distance_across_A": "The shortest distance between an atom of the substrate and one of the film.", "contact_potential_eV": "The film's work function less the substrate's, on the bare faces that join."}, "search": ["the learned potential PET-MAD, with D3's dispersion, relaxed 32 placings of 2 pairs of endings, and has a work of separation of 4.59 J/m² for this one", "Mo₃Ga ends, before relaxing and in one cell of its face, in Mo, Mo₂Ga at 1.2 Å, Mo at 2.5 Å", "Ti₃B₄ ends, before relaxing and in one cell of its face, in Ti, B at 0.7 Å, B at 1.7 Å, Ti at 2.5 Å"], "other_endings": ["in the same DFT with Mo₃Ga ending in Mo₂Ga, Mo at 1.2 Å, Mo₂Ga at 2.5 Å, which ranks 0.39 J/m² behind: contact potential −0.78 eV and work of separation 3.65 J/m², with a bare work function of 4.73 eV for Mo₃Ga and Ti–Ga nearest across (its joined cell's furthest atom, of Ga, moved 0.37 Å)"], "bonding": "shortest distance across 2.35 Å (B–Mo, the film's atom first); contacts within 1.17 times their covalent radii and 0.7 Å of both atoms' shortest: B–Mo 4.1 per nm² at 2.35 Å, Ti–Mo 32.8 per nm² at 2.55–3.31 Å, Ti–Ga 10.3 per nm² at 2.83–3.03 Å", "structure": {"cell_A": [[4.935, 4.935, 0.0], [-4.935, 4.935, 0.0], [0.0, 0.0, 38.4]], "symbols": "Mo Mo Ga Mo Mo Mo Ga Mo Mo Mo Ga Mo Mo Mo Ga Mo Mo Mo Ga Mo Mo Mo Ga Mo Mo Mo Ga Mo Mo Mo Ga Mo Mo Mo Ga Mo Mo Mo Ga Mo Ti B B Ti B B Ti Ti B B Ti B B Ti Ti B B Ti B B Ti Ti B B Ti B B Ti Ti B B Ti B B Ti Ti B B Ti B B Ti Ti B B Ti B B Ti Ti B B Ti B B Ti Ti B B Ti B B Ti Ti B B Ti B B Ti", "substrate_atoms": 40, "positions_from_the_learned_potential_A": [[-3.71, 4.93, 7.21], [-1.23, 4.94, 7.21], [2.46, 2.47, 6.86], [-0.0, 2.46, 8.07], [-2.47, 6.18, 9.41], [2.47, 3.69, 9.41], [-4.93, 4.93, 9.51], [-0.0, 2.47, 10.62], [-3.7, 4.94, 11.87], [-1.23, 4.94, 11.87], [2.47, 2.47, 11.87], [0.0, 2.44, 13.11], [-2.5, 6.18, 14.35], [2.5, 3.69, 14.35], [-4.93, 4.94, 14.39], [0.03, 2.44, 15.58], [-3.73, 4.88, 16.92], [-1.3, 5.02, 16.5], [2.46, 2.47, 17.26], [-0.31, 3.29, 17.97], [1.23, 4.93, 7.21], [3.71, 4.94, 7.21], [2.46, 7.4, 6.86], [-0.0, 7.4, 8.07], [2.47, 6.18, 9.41], [-2.47, 3.69, 9.41], [0.0, 4.93, 9.51], [-0.0, 7.4, 10.62], [1.23, 4.94, 11.87], [3.7, 4.94, 11.87], [2.47, 7.4, 11.87], [-0.0, 7.43, 13.11], [2.48, 6.16, 14.29], [-2.48, 3.7, 14.29], [0.0, 4.93, 14.22], [-0.03, 7.43, 15.57], [1.3, 4.86, 16.51], [3.73, 4.98, 16.92], [2.47, 7.4, 16.7], [0.31, 6.59, 17.97], [-0.5, 3.46, 31.54], [2.46, 7.41, 30.82], [-2.97, 5.92, 29.89], [-1.98, 3.95, 29.02], [-2.96, 5.92, 28.12], [-1.48, 5.43, 27.21], [-3.46, 4.44, 26.44], [2.47, 7.4, 24.68], [-0.5, 3.46, 23.91], [-1.97, 3.95, 23.0], [-0.0, 4.94, 22.1], [-1.98, 3.94, 21.22], [-3.46, 4.44, 20.4], [-1.56, 5.44, 19.49], [3.45, 5.43, 31.54], [1.48, 4.44, 30.82], [0.98, 7.9, 29.89], [1.97, 5.92, 29.02], [0.98, 7.9, 28.12], [2.46, 7.41, 27.21], [0.49, 6.42, 26.44], [1.48, 4.44, 24.68], [3.45, 5.43, 23.92], [1.97, 5.93, 23.0], [-0.99, 1.98, 22.12], [1.98, 5.93, 21.22], [0.48, 6.43, 20.32], [2.46, 7.41, 19.48], [2.46, 2.47, 31.54], [0.49, 1.48, 30.82], [-0.01, 4.94, 29.89], [0.98, 2.96, 29.02], [-0.0, 4.94, 28.12], [1.48, 4.44, 27.21], [-0.5, 3.46, 26.44], [0.49, 1.48, 24.68], [2.46, 2.47, 23.92], [0.98, 2.97, 23.0], [2.96, 3.95, 22.13], [0.99, 2.96, 21.23], [-0.49, 3.44, 20.32], [1.55, 4.44, 19.49], [-3.46, 4.44, 31.54], [-0.5, 8.39, 30.82], [-0.99, 1.98, 29.89], [4.93, 4.94, 29.02], [-0.99, 1.98, 28.12], [0.49, 1.48, 27.21], [3.45, 5.43, 26.44], [-0.5, 8.39, 24.68], [-3.46, 4.44, 23.92], [4.93, 4.94, 23.01], [-2.97, 5.92, 22.13], [4.93, 4.94, 21.23], [3.45, 5.44, 20.4], [0.52, 1.44, 19.5], [0.49, 6.42, 31.54], [-1.49, 5.43, 30.82], [2.96, 3.95, 29.89], [-0.99, 6.91, 29.02], [2.96, 3.95, 28.12], [-0.5, 8.39, 27.21], [2.47, 2.47, 26.44], [-1.48, 5.43, 24.68], [0.49, 6.42, 23.91], [-0.99, 6.91, 23.0], [0.98, 7.9, 22.12], [-1.0, 6.91, 21.23], [2.46, 2.47, 20.42], [-0.53, 8.44, 19.51]], "relaxed_positions_A": [[-3.71, 4.93, 7.21], [-1.23, 4.94, 7.21], [2.46, 2.47, 6.86], [-0.0, 2.46, 8.07], [-2.47, 6.18, 9.41], [2.47, 3.69, 9.41], [-4.93, 4.93, 9.51], [-0.0, 2.47, 10.62], [-3.7, 4.94, 11.87], [-1.23, 4.94, 11.87], [2.47, 2.47, 11.87], [-0.01, 2.44, 13.12], [-2.52, 6.18, 14.33], [2.52, 3.69, 14.33], [-4.94, 4.94, 14.46], [0.05, 2.43, 15.59], [-3.75, 4.79, 17.14], [-1.29, 5.06, 16.53], [2.47, 2.47, 17.45], [-0.35, 3.31, 17.99], [1.23, 4.93, 7.21], [3.71, 4.94, 7.21], [2.46, 7.4, 6.86], [-0.0, 7.4, 8.07], [2.47, 6.18, 9.41], [-2.47, 3.69, 9.41], [0.0, 4.93, 9.51], [-0.0, 7.4, 10.62], [1.23, 4.94, 11.87], [3.7, 4.94, 11.87], [2.47, 7.4, 11.87], [0.01, 7.43, 13.12], [2.48, 6.14, 14.31], [-2.48, 3.73, 14.3], [-0.0, 4.94, 14.22], [-0.05, 7.44, 15.59], [1.29, 4.81, 16.53], [3.74, 5.08, 17.13], [2.47, 7.4, 16.69], [0.35, 6.56, 17.99], [-0.5, 3.46, 31.54], [2.46, 7.41, 30.81], [-2.96, 5.92, 29.89], [-1.98, 3.95, 29.01], [-2.96, 5.92, 28.12], [-1.48, 5.43, 27.21], [-3.45, 4.44, 26.44], [2.47, 7.4, 24.68], [-0.49, 3.46, 23.92], [-1.97, 3.95, 23.0], [-0.0, 4.94, 22.09], [-1.98, 3.94, 21.22], [-3.46, 4.44, 20.37], [-1.54, 5.44, 19.51], [3.45, 5.43, 31.54], [1.48, 4.44, 30.81], [0.98, 7.9, 29.89], [1.97, 5.92, 29.01], [0.99, 7.9, 28.12], [2.47, 7.41, 27.21], [0.49, 6.42, 26.44], [1.48, 4.44, 24.68], [3.45, 5.43, 23.92], [1.97, 5.92, 23.0], [-0.98, 1.98, 22.12], [1.98, 5.93, 21.22], [0.49, 6.43, 20.33], [2.47, 7.4, 19.53], [2.46, 2.47, 31.54], [0.49, 1.48, 30.81], [-0.0, 4.94, 29.89], [0.99, 2.96, 29.01], [-0.0, 4.94, 28.12], [1.48, 4.44, 27.21], [-0.49, 3.46, 26.44], [0.49, 1.48, 24.68], [2.47, 2.47, 23.92], [0.99, 2.96, 23.0], [2.97, 3.95, 22.12], [0.99, 2.96, 21.24], [-0.49, 3.44, 20.33], [1.54, 4.43, 19.51], [-3.46, 4.44, 31.54], [-0.5, 8.39, 30.81], [-0.99, 1.98, 29.89], [4.93, 4.94, 29.01], [-0.99, 1.98, 28.12], [0.49, 1.48, 27.21], [3.45, 5.43, 26.44], [-0.49, 8.39, 24.68], [-3.45, 4.44, 23.92], [4.93, 4.94, 23.01], [-2.97, 5.92, 22.12], [4.93, 4.94, 21.23], [3.46, 5.43, 20.37], [0.51, 1.46, 19.52], [0.49, 6.42, 31.54], [-1.48, 5.43, 30.81], [2.96, 3.95, 29.89], [-0.99, 6.91, 29.01], [2.96, 3.95, 28.12], [-0.5, 8.39, 27.21], [2.47, 2.47, 26.44], [-1.48, 5.43, 24.68], [0.49, 6.41, 23.92], [-0.99, 6.91, 23.0], [0.98, 7.89, 22.12], [-0.99, 6.91, 21.24], [2.47, 2.47, 20.4], [-0.51, 8.41, 19.52]], "largest_force_eV_per_A": 0.059}, "run_times": ["structure search with the learned potential PET-MAD and D3 (110 atoms): 222 s on 16 vCPUs (AMD EPYC).", "r²SCAN+rVV10 relaxation of a slab in our DFT code, 4 runs (40 to 110 atoms): 45 to 216 s each on 16 vCPUs (AMD EPYC).", "r²SCAN+rVV10 single point of a slab in our DFT code, 5 runs (40 to 110 atoms): 68 to 310 s each on 16 vCPUs (AMD EPYC).", "r²SCAN+rVV10 relaxation of a slab in our DFT code (70 atoms): 78 s on 16 vCPUs (AMD EPYC)."]}